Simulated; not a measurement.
{"formula": "Hf3TiO8", "space_group": "I-42m", "property": "point defect", "of": {"defect": "Ni on Hf's site", "site": ["Hf", "4d", 0, 0.5, 0.25]}, "method": {"name": "HSE06 supercell at one k-point, with the atoms held where r²SCAN left them after a search in PBEsol, and corrected for its size", "program": "VASP 6.6.1, with our DFT code for the band gap and the permittivities, and pydefect 0.10.1 for the correction", "known_error": "Twelve levels of V to Ni in five semiconductors, none an oxide or halide, lay 0.2 eV too near the valence band on average and up to 0.75."}, "notes": ["The remaining notes are on the crystal's structure and ground state.", "In a wide-gap oxide of Ti, V, Nb, Ta, Mo or W, the gap in r²SCAN is typically 0 to 15% below the measured edge of absorption, by our tests."], "caution": "Some of these results are doubtful; see the notes after them.", "structure": {"cell": {"a": 5.012, "c": 10.408}, "sites": [["Hf", "2a", 0, 0, 0], ["Hf", "4d", 0, 0.5, 0.25], ["Ti", "2b", 0, 0, 0.5], ["O", "8i", 0.208, 0.208, 0.1572], ["O", "8i", 0.2238, 0.2238, 0.4084]], "relaxed_in": "r²SCAN", "starting_structure": "an ordered model of a disordered alloy, made by putting other elements into a structure from the Materials Project or the Crystallography Open Database and relaxing it with the learned potential PET-OMat"}, "values": {"stable_charges": null, "transition_levels": null}, "ground_state": {"method": "r²SCAN", "program": "our DFT code", "energy_above_hull_meV_per_atom": 35, "magnetic_order": "none"}, "notes_on_the_results": {"notes": ["Charges from +4 to −4 were calculated, in a supercell of 60 atoms whose images lie 9.5 Å apart. There, at one mean-value k-point, away from Γ, VASP relaxed 46 defect structures with PBEsol, and then, with r²SCAN, the best at each charge that the defect held. A relaxation stops, often at its first step in the second functional, once it is predicted to gain under 4 meV more in the first or 8 meV in the second, and that gain is counted. One that runs out of steps may have up to 50 meV left. The size correction (after Kumagai and Oba) uses a static permittivity of 17 to 56 by axis. Of two sites it is on the one that is lowest at a charge of −2, by 0.08 eV in PBEsol. Its other charges were started only there, and on another site its levels may differ.", "VASP then ran HSE06 on nine of the defect's structures and on the perfect cell, with the atoms held. Those are the states that were stable in r²SCAN or might become so, and the hybrid hasn't tested any other charge. The valence-band top is the perfect cell's highest level, moved by r²SCAN's step from its k-point to the true top, and the gap of 5.2 eV is HSE06's by our DFT code. These values leave out spin–orbit coupling, which hardly changes the ground state's gap.", "Its levels in HSE06 aren't settled, since not every run finished soundly.", "Counting from the valence-band top, the study from r²SCAN's energies, in the same gap, has (+4/+3) at 0.23 eV; (+3/0) at 1.07 eV; (0/−1) at 1.19 eV; (−1/−2) at 2.06 eV; (−2/−3) at 4.61 eV; (−3/−4) at 5.11 eV.", "These further numbers aren't settled. By HSE06's own states, at +3, +2, +1, 0, −1, −2, −3 and −4, (+3/−1) lies 1.03 eV above the valence-band top, (−1/−2) lies 1.68 eV above the valence-band top and (−2/−3) lies 0.31 eV below the conduction-band bottom."]}, "run_times": {"this_property": ["Our DFT code, HSE06 single point with band energies (12 atoms, 75 k-points, bands at 5 k-points): 58 s on 16 vCPUs (AMD EPYC).", "Our DFT code, r²SCAN single point with band energies (12 atoms, 147 k-points, bands at 4 k-points): 11 s on 4 vCPUs (AMD EPYC).", "Our DFT code, r²SCAN DFPT Γ-point phonons, permittivity and Born charges with their ground state (12 atoms, 75 k-points, 75-point k-mesh for the density and further k-points of its own for the field's response): 20 s on 16 vCPUs (AMD EPYC).", "Our DFT code, r²SCAN DFPT Γ-point phonons with their ground state (12 atoms, 288 k-points): 49 s on 16 vCPUs (AMD EPYC).", "pydefect, finite-size charge corrections, 69 runs: 1 to 3 s each on 4 vCPUs, summing to 2.7 min.", "Its runs, timed or not, include those on the perfect crystal, and the semilocal search for the defect's structures."]}}